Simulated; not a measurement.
{"formula": "ReB2", "space_group": "P6_3/mmc", "property": "the elastic constants, and the bulk, shear and Young's moduli", "method": {"name": "small strains, starting from the crystal as relaxed in r²SCAN", "program": "our DFT code", "run_in": "r²SCAN", "as_run": ["Our DFT code strained the relaxed crystal, in r²SCAN."], "in_general": "The cell is strained slightly along each independent direction, its atoms are relaxed, and the elastic constants are read from the stresses, in the ground state's own method and magnetic order. The moduli are Hill's means for a dense polycrystal at 0 K. They say how a perfect crystal gives at first, and nothing of when it yields or breaks. Our DFT code, VASP or ABINIT gives the forces and stresses, and our own scripts fit the constants to them. Outside our DFT code they also relax the atoms, and they correct VASP's stress for its cutoff."}, "notes": ["Our DFT code strained the relaxed crystal, in r²SCAN."], "structure": {"cell": {"a": 2.903, "c": 7.461}, "sites": [["Re", "2c", "1/3", "2/3", 0.25], ["B", "4f", "1/3", "2/3", 0.5481]], "relaxed_in": "r²SCAN", "starting_structure": "a measured one from the Crystallography Open Database"}, "values": {"bulk_modulus_in_GPa": 354, "shear_modulus_in_GPa": 291, "Young's_modulus_in_GPa": 686}, "notes_on_the_results": {"notes": ["Elastic constants in GPa (atoms relaxed under strains of about 2%, x along a and y in the plane of a and b): C₁₁ = 673, C₁₂ = 159, C₁₃ = 126, C₃₃ = 1078, C₄₄ = 278.", "A polycrystal, by Hill's mean: bulk modulus 354 GPa, shear modulus 291 GPa, Young's modulus 686 GPa, Poisson's ratio 0.18."]}, "run_times": {"this_calculation": ["Our DFT code, r²SCAN relaxation in a fixed cell for the elastic constants, 4 runs (6 atoms, 4,761 k-points): from 5 s (3 steps) to 55 s (4 steps) on 16 vCPUs, summing to 1.9 min."]}}